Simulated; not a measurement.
{"formula": "K2TiO2S", "space_group": "C2/c", "property": "effective masses", "method": {"name": "r²SCAN without spin–orbit coupling or phonons, as the bare bands' conductivity masses, averaged over each edge's carriers at 300 K", "program": "The DFT code and BoltzTraP2 26.3.1", "known_error": "In our tests against HSE06 with spin–orbit coupling, r²SCAN's mean masses were 8% off for the electrons of 12 semiconductors and 13% off for the holes of nine, which were mostly too light."}, "notes": ["A carrier's mass is the harmonic mean over directions.", "The distance to the next band is the least at one k-point, among the states within 0.1 eV of the edge.", "Values are capped at 50 mₑ. A heavier mass is only rough, and the interpolation's noise can make it far too light.", "Coordinates of k are in the reciprocal axes of the conventional cell.", "The remaining notes are on the crystal's structure and ground state.", "The gap in r²SCAN is typically 20 to 30% too narrow, by our tests."], "structure": {"cell": {"a": 10.14, "b": 8.323, "c": 5.45, "beta": 90.12}, "sites": [["K", "8f", 0.1753, 0.1619, 0.2561], ["Ti", "4e", 0, 0.5615, 0.25], ["O", "8f", 0.1223, 0.4794, 0.4781], ["S", "4e", 0, 0.8362, 0.25]], "relaxed_in": "r²SCAN", "starting_structure": "a calculated one, made by putting other elements into a structure from the Materials Project or the Crystallography Open Database and relaxing it with the learned potential PET-OMat"}, "values": {"electron_mass_mₑ": 1.8, "electron_masses_by_direction_mₑ": {"at 2° from c": 1.1, "along b": 1.9, "at 2° from the normal to the bc plane": 5.3}, "electron_density_of_states_mass_mₑ": 3.3, "effective_density_of_conduction_states_at_300_K_per_cm3": 1.5e+20, "conduction_bottom_at": "near k = (0.78, 0, −0.14)", "distance_to_the_next_conduction_band_eV": 0.11, "hole_mass_mₑ": 1.7, "hole_masses_by_direction_mₑ": {"along b": 0.83, "along c": 1.9, "along a": "over 50"}, "hole_density_of_states_mass_mₑ": 4.0, "effective_density_of_valence_states_at_300_K_per_cm3": 2e+20, "valence_top_at": "Γ", "distance_to_the_next_valence_band_eV": 0.28}, "ground_state": {"method": "r²SCAN", "program": "dft", "energy_above_hull_meV_per_atom": 0, "magnetic_order": "none"}, "notes_on_the_results": {"notes": ["Holes, whose edge lies at Γ: 0.83 mₑ along b, 1.85 along c and 170 along a, with a harmonic mean of 1.71. Their density-of-states mass, with all bands and valleys, is 4.01 mₑ. At the edge's own wavevector, the next band lies 0.38 eV lower. Among the states within 0.1 eV of the edge, that vertical distance falls to about 0.28 eV."]}, "run_times": {"this_property": ["r²SCAN single point with band energies, 5 runs (12 atoms, 48 k-points): from 8 s (bands at 243 k-points) to 58 s (bands at 282 k-points) on 16 vCPUs (Intel Xeon), summing to 1.7 min.", "r²SCAN single point with band energies (12 atoms, 48 k-points, bands at 1 k-point): 13 s on 4 vCPUs (Intel Xeon).", "BoltzTraP2, band interpolation and Boltzmann transport (12 atoms, 4 bands, 555 irreducible k-points): 5 s on 4 vCPUs (AMD EPYC).", "Together these used 29 vCPU-minutes."]}}